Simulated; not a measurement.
{"formula": "CoP", "space_group": "Pnma", "property": "the elastic constants, and the bulk, shear and Young's moduli", "method": {"name": "small strains, starting from the crystal as relaxed in vdW-DF3-opt2", "program": "VASP 6.6.1", "run_in": "vdW-DF3-opt2", "as_run": ["VASP strained the relaxed crystal, in vdW-DF3-opt2."], "in_general": "The cell is strained slightly along each independent direction, its atoms are relaxed, and the elastic constants are read from the stresses, in the ground state's own method and magnetic order. The moduli are Hill's means for a dense polycrystal at 0 K. They say how a perfect crystal gives at first, and nothing of when it yields or breaks. Our DFT code, VASP or ABINIT gives the forces and stresses, and our own scripts fit the constants to them. Outside our DFT code they also relax the atoms, and they correct VASP's stress for its cutoff."}, "notes": ["VASP strained the relaxed crystal, in vdW-DF3-opt2."], "values": {"bulk_modulus_in_GPa": 201, "shear_modulus_in_GPa": 113, "Young's_modulus_in_GPa": 285}, "structure": {"cell": {"a": 5.052, "b": 3.26, "c": 5.516}, "sites": [["Co", "4c", 0.0003, 0.25, 0.1965], ["P", "4c", 0.1927, 0.25, 0.5832]], "relaxed_in": "vdW-DF3-opt2", "starting_structure": "a measured one from the Crystallography Open Database"}, "notes_on_the_results": {"notes": ["Elastic constants in GPa (atoms relaxed under strains of about 2%, x along a and y in the plane of a and b): C₁₁ = 359, C₁₂ = 142, C₁₃ = 123, C₂₂ = 312, C₂₃ = 141, C₃₃ = 328, C₄₄ = 117, C₅₅ = 135, C₆₆ = 121.", "A polycrystal, by Hill's mean: bulk modulus 201 GPa, shear modulus 113 GPa, Young's modulus 285 GPa, Poisson's ratio 0.26."]}, "run_times": {"this_calculation": ["The learned potential PET-OMat, finite-difference Hessian to precondition DFT's relaxation, 6 runs (8 atoms): 8 to 9 s each on 4 vCPUs (AMD EPYC), summing to 49 s.", "VASP, vdW-DF3-opt2 relaxation in a fixed cell for the elastic constants, 6 runs (8 atoms, 3,528 k-points): from 28 min (3 steps) to 53 min (4 steps) on 16 vCPUs, summing to 4.0 h.", "Together these used 63 vCPU-hours."]}}